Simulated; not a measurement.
{"step": "Ti(N(CH3)2)2Cl2* → Ti(N(CH3)2)2Cl* + Cl*", "covered_by": "N(CH3)2*, 5 in the cell, or 3.7 a nm²", "face": "γ-TiAl(110)", "about": "Part of a network of reactions for the thermal atomic layer deposition of TiAl on itself. The slab was cut from the crystal at rev-vdW-DF2's lattice (a = 2.808, c = 4.064 Å), and is 8.4 Å thick, with its lowest 57% of atoms held and Al outermost. Its indices are those of the usual four-atom cell, whose a is √2 times that one. In rev-vdW-DF2 it had the lowest surface energy, by only 1 to 3%, of 8 endings of 5 low-index faces that aren't polar, each in its smallest cell, at chemical potentials midway between those of the film's equilibria with its two neighbouring solids. In rev-vdW-DF2's tests of this slab with Cl, CO and an adatom, a finer k-mesh than the energies' moved an energy of adsorption by up to 0.02 eV (1.3%), a wider cell (where the site was the same) by 0.02 eV (1.4%), and more held layers by 0.09 eV (6.0%), where the percentages are of those energies' mean size. The film is taken to be this form of the crystal, though it may grow in another, or be amorphous. The clean slab has no moment in rev-vdW-DF2, but r²SCAN+rVV10 has a magnetic state that is 5 meV an atom lower, which isn't used.", "method": "Plane-wave PAW DFT in our DFT code. rev-vdW-DF2 made the structures and vibrations, from starts that learned potentials proposed, and r²SCAN+rVV10, optB88-vdW and RPBE are single points on those structures. optB88-vdW is close kin to rev-vdW-DF2, so their agreement shows little. RPBE has no dispersion, so it binds large fragments too weakly, to the slab and to each other. A star marks what is adsorbed. Energies are electronic, with no zero-point energy unless they say so. PET-MAD ran with D3 dispersion. The slab is Al48Ti36, with its lowest 48 atoms held, in a cell of 1.37 nm² by 27.5 Å, with a dipole correction. Its k-mesh is 2×2 shifted for structures and 3×3 for energies, which are extrapolated from a Gaussian smearing of 0.2 eV. Each energy had a search for lower electronic states. rev-vdW-DF2's also tested for a magnet, and the other methods have spin only where it found one. In a bond or a structure the slab's atoms are marked (s) and the layer's (l), and z is from the slab's highest atom under the layer alone. Atoms count as bonded within 1.22 times the sum of their covalent radii plus 0.1 Å, and hollows of different stacking aren't told apart. Wavenumbers are with the slab held still, so by the reduced mass the stretch of a bond to one of its atoms is too low, by up to about half where that atom is much the lighter. The layer is held still too, so the stretch of a heavy atom's bond to one of its light atoms can be several times too low. The layer's copies are spectators, and whatever the equation names is added to them. Every structure has that same count, which stay whole on the slab but are arranged anew, and its energy is taken against the layer alone, as its own search arranged it, which needn't be the lowest way. What is added can squeeze the spectators into the rest of a small cell, which can cost more than on a wide face at this coverage. Only a metal atom that is added, bare or in a complex, may bond to spectators, and not if one of its ligands is their like. Any other bond to one counts as another species, and so as another step. Whether such a layer would form, or last at a process's temperature, isn't tested here. Each reactant and product is at its lowest found, in a cell of its own with the whole layer. But Ti(N(CH3)2)2Cl2* was sought by landing the free molecule, so a lower form may lie behind a barrier. A path may pass through such a form, and the values still count from the given one.", "the_layer_alone_in_rev-vdW-DF2": {"copies_by_their_bonds": {"N to 2 Al": 4, "N to 1 Al": 1}}, "search": "The learned potential PET-MAD began 18 scans and 40 guesses with the bonds half made, tried tops in 64 further arrangements of the spectators, and refined the lowest. DFT tried 1 of its lowest paths, and a lower one may exist. Moves between sites, of the spectators too, are taken to be faster than the step.", "known_errors": ["Against 15 barriers of small molecules on Ru, Rh, Ir and NiAl, derived from measurements (three are those of functionals that match molecular beams, one of them RPBE), the mean absolute error was 0.41 eV (46% of the mean size) in rev-vdW-DF2, 0.50 (55%) in r²SCAN+rVV10, 0.35 (39%) in optB88-vdW and 0.16 (18%) in RPBE. On average rev-vdW-DF2 put the 7 from the gas 0.56 eV (77%) too low, the 5 splittings on the surface 0.29 eV (31%) too low and the 3 recombinations 0.28 eV (22%) too high. In rev-vdW-DF2, 29 differences between them of over 0.2 eV (0.87 on average) were 58% off, and 86% had the right sign. So rev-vdW-DF2 missed our pass mark (0.2 eV and 25%, with differences under 50% off and 85% right in sign). RPBE met it. Trends between faces are barely tested. No measured case had a halogen, a precursor or a large ligand, or was on Mo or a silicide.", "In all 26 whole reactions that were checked against tabulated enthalpies (of metal halides, carbonyls and RuO₄), all four methods put the way from the gaseous precursor to the film too far uphill, by a mean 1.6 to 1.9 eV a molecule (47% to 57% of the mean size). Their spread doesn't show this error, and how it's shared among the steps is unknown.", "That check is of clean faces. Among spectators only two values were checked, water's binding among O on Ru and CO's barrier to burning among O on Rh (with 0.44 of a layer, against the measured 0.5), and the mean absolute error was 0.18 eV (20% of the mean size) in rev-vdW-DF2, 0.33 (37%) in r²SCAN+rVV10, 0.18 (21%) in optB88-vdW and 0.27 (30%) in RPBE. These are too few for a pass.", "A lower arrangement may exist. A fragment that is no step's reactant has seldom had such a start.", "Of 161 random states and tops on covered faces, a search twice as long from another seed found one lower by over 0.1 eV for 29 (18%), by 1.12 eV at most, and only a higher one for 25. It found one for 1 of the 2 that had none.", "In 14 random cases with no spin in the narrower cells, VASP's r²SCAN+rVV10 gave the saddles' heights over their two ends within 0.008 eV of this program's on average (1.0% of their mean size), and 0.04 eV at worst."], "outcome": "The top is a saddle that was converged on DFT's forces, with a negative curvature along its mode. DFT relaxations from its two sides gave the structures before and after it. Those could stop at 0.05 eV/Å, so either may be a shelf and no true minimum.", "top_above_the_reactants_eV": {"covered": {"rev-vdW-DF2": 1.37, "r²SCAN+rVV10": 1.17, "optB88-vdW": 1.39, "RPBE": 3.22, "range": "2.05 eV, 115% of their mean size (0.22 eV without RPBE)"}, "clean": {"rev-vdW-DF2": 0.56, "r²SCAN+rVV10": 0.64, "optB88-vdW": 0.56, "RPBE": 0.47}}, "top_above_the_free_molecule_eV": {"covered": {"rev-vdW-DF2": 0.78, "r²SCAN+rVV10": 0.53, "optB88-vdW": 0.55, "RPBE": 3.78, "range": "3.25 eV, 230% of their mean size (0.25 eV without RPBE)", "signs": "agree"}, "clean": {"rev-vdW-DF2": -1.76, "r²SCAN+rVV10": -1.87, "optB88-vdW": -1.84, "RPBE": 0.04}}, "rise_of_the_top_from_the_clean_face_eV": {"rev-vdW-DF2": 2.54, "r²SCAN+rVV10": 2.4, "optB88-vdW": 2.39, "RPBE": 3.74, "range": "1.35 eV, 49% of their mean size (0.15 eV without RPBE)", "signs": "agree"}, "rates": {"about": "By transition-state theory, at kT/h over the highest in free energy of the top and the two sides, with no tunnelling, diffusion or count of equivalent paths. Where two fragments meet, a constant is per site, and is to be multiplied by both coverages. The adsorbate's atoms vibrate harmonically on a rigid slab, with imaginary modes and those under 50 cm⁻¹ raised to that, which understates the entropy of what is loosely bound. They leave out the layer's own vibrations and the entropy of its arrangements. The products apart have no energy here, so no rise to them is counted.", "°C": [200, 300, 400], "forward": {"rev-vdW-DF2_zero_point_change_to_the_top_eV": 0.07, "rev-vdW-DF2_prefactor_over_the_top_at_300_°C_per_s": "7.9e+08", "log10_rate_constant_per_s": {"rev-vdW-DF2": [-6.3, -3.7, -1.9], "r²SCAN+rVV10": [-4.2, -2.0, -0.4], "optB88-vdW": [-6.5, -3.9, -2.1], "RPBE": [-26.0, -20.0, -15.8], "range": [21.8, 18.0, 15.4], "range_without_RPBE": [2.3, 1.9, 1.7]}}, "from_the_gas": {"about": "Of an ideal gas that is trapped at every collision, and then either leaves or takes this step, on 15 sites a nm². It assumes a free way to where the path begins, which may be a ready hole in the layer, so the real chance may be orders of magnitude lower.", "collisions_per_site_and_s_at_10_Pa": [5600.0, 5100.0, 4700.0], "log10_chance_per_collision_if_the_way_in_is_free": {"rev-vdW-DF2": [-18.5, -16.8, -15.6], "r²SCAN+rVV10": [-15.8, -14.6, -13.8], "optB88-vdW": [-16.0, -14.8, -13.9], "RPBE": [-50.4, -43.2, -38.1], "range": [34.6, 28.6, 24.3], "range_without_RPBE": [2.7, 2.2, 1.8]}}}, "in_rev-vdW-DF2": {"apart": {"Ti(N(CH3)2)2Cl2*": "it lies clear of the slab"}, "along_the_path": {"before": {"eV_against_the_top_on_the_structures_mesh": -0.34, "parting_Ti1–Cl21_Å": 2.4, "bonded": "Ti to 2 Al and 1 Ti; N to 1 Al; Cl to 1 Al (×2)"}, "top": {"eV_against_the_top_on_the_structures_mesh": 0.0, "parting_Ti1–Cl21_Å": 3.18, "bonded": "Ti to 4 Al and 1 Ti; N to 1 Al; Cl to 1 Al; Cl to 2 Al"}, "after": {"eV_against_the_top_on_the_structures_mesh": -0.65, "parting_Ti1–Cl21_Å": 4.49, "bonded": "Ti to 4 Al and 1 Ti; N to 1 Al; Cl to 1 Al; Cl to 1 Al and 2 Ti"}}, "at_the_top": {"bonds_to_the_slab_Å": {"Ti1–Al(s)": [2.91, 2.93, 3.19, 3.22], "Ti1–Ti(s)": [3.0], "N15–Al(s)": [1.96], "Cl20–Al(s)": [2.42], "Cl21–Al(s)": [2.43, 2.43]}, "own_bonds_Å": {"Ti1–N6": 1.93, "C2–N6": 1.45, "N6–C7": 1.44, "Ti1–N15": 2.11, "C11–N15": 1.47, "N15–C16": 1.48, "Ti1–Cl20": 2.43}, "bader_charge_e": -1.28, "bader_charges_e": {"Ti1": 1.5, "C2": 0.35, "N6": -1.09, "C7": 0.32, "C11": 0.29, "N15": -1.36, "C16": 0.3, "Cl20": -0.76, "Cl21": -0.87}, "work_function_eV": {"the_layer_alone": 3.38, "with_it": 3.55}, "moment_of_the_cell_μB": 0.25, "wavenumbers_cm-1": "37i 85 97 104 110 116 126 140 149 171 197 210 216 221 231 249 263 272 281 312 341 353 361 432 469 500 541 905 932 1026 1046 1062 1069 1100 1104 1126 1152 1207 1230 1377 1386 1394 1402 1411 1419 1430 1432 1438 1446 1448 1466 2833 2857 2884 2891 2896 2904 2931 2955 2989 3021 3028 3090", "to_the_nearest_spectators_Å": ["H18–H(l) 1.83", "H8–H(l) 1.98", "Cl20–H(l) 2.60"], "structure_Å": "Ti1 0.00 0.00 1.43; C2 0.22 -0.85 4.50; H3 -0.41 -1.72 4.29; H4 -0.28 -0.23 5.27; H5 1.17 -1.21 4.95; N6 0.48 -0.08 3.30; C7 1.27 1.09 3.60; H8 1.37 1.74 2.70; H9 0.81 1.71 4.39; H10 2.29 0.81 3.92; C11 -1.33 2.45 2.51; H12 -0.46 2.94 2.04; H13 -1.10 2.24 3.56; H14 -2.18 3.16 2.48; N15 -1.69 1.22 1.79; C16 -2.72 0.52 2.59; H17 -3.24 -0.23 1.98; H18 -3.46 1.25 2.93; H19 -2.27 0.03 3.47; Cl20 -1.20 -2.06 1.92; Cl21 3.18 -0.03 1.40; Ti(s) 0.16 0.03 -1.57; Al(s) -1.87 -1.43 -0.32; Al(s) 2.23 -1.40 -0.38; Al(s) -2.00 1.42 -0.13; Al(s) 2.29 1.41 -0.34; H(l) -4.66 2.50 3.51; H(l) 3.20 2.40 3.08; H(l) -0.23 -4.45 2.23"}}, "notes": ["Ti(N(CH3)2)2Cl2* is bound differently on the clean face (Ti to 4 Al and 1 Ti; N to 1 Al (×2); Cl to 1 Al (×2)), so the two faces' values are of unlike states.", "In RPBE the reactant lies above the free molecule at this structure, so barriers and rates from that state mean little there."], "doubts": ["Some of these results are doubtful; see the notes after them."], "notes_on_the_results": {"doubts": ["The top has a moment, but r²SCAN+rVV10 would make the whole slab a magnet. So that method ran without spin, and its energy includes rev-vdW-DF2's change with spin, of -0.00 eV.", "The top has a moment in RPBE that differs from rev-vdW-DF2's by over 2 μB, so that energy may include the slab's own magnetism.", "The top had the program's warning on its electronic state: unconfirmed state."]}, "run_times": ["a search for a fragment's layers with the learned potential PET-MAD (192 atoms): 5,707 s on 16 vCPUs (AMD EPYC).", "anneals by molecular dynamics, and relaxations with a learned potential, and not DFT (129 atoms): 104 s on one shared H100.", "relaxations with a learned potential, and not DFT (129 atoms): 1 s on one shared H100.", "rev-vdW-DF2 relaxation of a slab in our DFT code, 5 runs (129 atoms): 115 to 192 s each on 16 vCPUs (AMD EPYC).", "rev-vdW-DF2 single point on a slab in our DFT code, with a search for lower electronic states, 3 runs (129 to 150 atoms): 36 to 458 s each on 16 vCPUs (AMD EPYC).", "a search for a fragment's poses with the learned potential PET-MAD (105 atoms): 1,780 s on 16 vCPUs (AMD EPYC).", "a search for a step's saddles with the learned potential PET-MAD, 2 runs (105 to 150 atoms): 1,426 to 2,404 s each on 16 vCPUs (Intel Xeon).", "a search for a fragment's poses among spectators with the learned potential PET-MAD (150 atoms): 1,584 s on 16 vCPUs (AMD EPYC).", "rev-vdW-DF2 search for a saddle and its ends in our DFT code, with the learned potential PET-MAD choosing the steps (150 atoms): 1,000 s on 16 vCPUs (AMD EPYC).", "r²SCAN+rVV10 single point on a slab in our DFT code, with a search for lower electronic states, 2 runs (129 to 150 atoms): 258 to 287 s each on 16 vCPUs (AMD EPYC, Intel Xeon).", "optB88-vdW single point on a slab in our DFT code, with a search for lower electronic states (129 atoms): 89 s on 16 vCPUs (AMD EPYC).", "RPBE single point on a slab in our DFT code, with a search for lower electronic states (129 atoms): 57 s on 16 vCPUs (AMD EPYC).", "rev-vdW-DF2 single point on a slab in our DFT code, with a search for lower electronic states (150 atoms): 281 s on 32 vCPUs (Intel Xeon).", "optB88-vdW single point on a slab in our DFT code, with a search for lower electronic states (150 atoms): 298 s on 32 vCPUs (Intel Xeon).", "RPBE single point on a slab in our DFT code, with a search for lower electronic states (150 atoms): 1,098 s on 32 vCPUs (Intel Xeon).", "rev-vdW-DF2 force constants of an adsorbate by finite differences in our DFT code, 4 runs (150 atoms): 908 to 3,696 s each on 16 vCPUs (AMD EPYC, Intel Xeon)."]}